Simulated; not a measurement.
{"formula": "RbLi6IrO6", "space_group": "R-3m", "property": "relaxed structure and formation energy", "method": {"name": "r²SCAN", "program": "our DFT code", "known_error": "On oxides and halides in our tests, it missed measured formation enthalpies by 0.07 eV per atom and volumes by 1% on average. Its competing phases and elements may have used any of our builds. Put on one zero, their energies agreed within 0.13 meV per atom in nine of ten, but about one magnetic run in fifty ended in another state."}, "notes": ["A learned potential took the relaxation's first steps, and DFT finished it. No distortion of lower symmetry was looked for, except any that an order of spins or orbitals brings, so the crystal may be unstable against one.", "The values with spin–orbit coupling rest on a further run, with no atom moved and the spins started along c. All the others leave it out. In our tests on six compounds, our DFT code and VASP differed by 0.01 eV per atom on average in the coupling's effect on the formation energy.", "The hull is built from a list of measured and predicted phases of these elements, in the same method. Most of those were relaxed by a learned potential and then loosely by DFT, which in a few left the potential's cell as it was.", "In our tests the cohesive energies of 22 transition metals missed by 0.4 eV per atom on average, and a compound carries its elements' errors in proportion.", "The formation energy is relative to bcc Rb, bcc Li, fcc Ir and O₂ molecules.", "Our list of phases has no other structure of this formula, so none was compared.", "Its gap is called direct or indirect in the zone of the magnetic cell, which is twice as large as the crystal's primitive cell and folds its bands.", "The magnetic orders were compared without spin–orbit coupling, which is strong on Ir, and can change which is lowest.", "r²SCAN can choose the wrong magnetic order, or give one to a crystal that really has none."], "caution": "Some of these results are doubtful; see the notes after them.", "structure": {"cell": {"a": 8.209, "c": 7.169}, "sites": [["Rb", "3a", 0, 0, 0], ["Li", "18g", 0.3388, 0, 0.5], ["Ir", "3b", 0, 0, 0.5], ["O", "18h", 0.1176, 0.8824, 0.6545]], "relaxed_in": "r²SCAN", "before_relaxation": {"source": "a calculated one, made by putting other elements into a structure from the Materials Project or the Crystallography Open Database and relaxing it with the learned potential PET-OMat", "space_group": "R-3m", "cell": {"a": 8.311, "c": 7.242}, "sites": [["Rb", "3a", 0, 0, 0], ["Li", "18g", 0.3383, 0, 0.5], ["Ir", "3b", 0, 0, 0.5], ["O", "18h", 0.1179, 0.8821, 0.6538]]}}, "values": {"formation_energy_eV_per_atom": -1.743, "energy_above_hull_meV_per_atom": 4, "cohesive_energy_eV_per_atom": 4.2, "band_gap_eV": 0.38, "gap_is_direct": false, "least_direct_gap_eV": 0.39, "density_g_per_cm3": 4.95, "volume_Å3_per_atom": 9.96, "magnetic_order": "antiferromagnetic", "kind_of_order_is_decided_in_this_method": true, "net_moment_μB_per_formula_unit": 0.0, "formation_energy_with_spin_orbit_eV_per_atom": -1.755, "band_gap_with_spin_orbit_eV": 0.35, "dimensions_of_bonding": 3, "is_polar": false, "nearest_neighbours_Å": {"Li–O": 1.92, "Ir–O": 2.01, "Rb–Li": 2.97}, "neighbours": {"Rb": "12 Li at 2.97 Å and 12 O (6 at 2.99 and 6 at 3.07 Å)", "Li": "4 O (2 at 1.92 and 2 at 1.97 Å), 5 Li (2 at 2.39, 1 at 2.65 and 2 at 2.78 Å), 1 Ir at 2.78 Å and 2 Rb at 2.97 Å", "Ir": "6 O at 2.01 Å [IrO₆ octahedron]", "O": "4 Li (2 at 1.92 and 2 at 1.97 Å), 1 Ir at 2.01 Å and 2 Rb at 2.99 and 3.07 Å"}, "shortest_distances_of_other_pairs_Å": {"Rb–Ir": 3.58}, "lowest_mixture_of_other_formulas": [{"formula": "Li6IrO6", "space_group": "R-3", "share_of_atoms": 0.309, "formation_energy_eV_per_atom": -1.767, "structure_is_by_analogy": true}, {"formula": "Li2O", "space_group": "Fm-3m", "share_of_atoms": 0.286, "formation_energy_eV_per_atom": -1.982, "structure_is_from": "the Materials Project"}, {"formula": "Rb3LiIrO4", "space_group": "C2/c", "share_of_atoms": 0.214, "formation_energy_eV_per_atom": -1.484, "structure_is_from": "OQMD"}, {"formula": "Li3IrO4", "space_group": "C2/m", "share_of_atoms": 0.191, "formation_energy_eV_per_atom": -1.658, "structure_is_from": "OQMD"}], "energy_above_that_mixture_meV_per_atom": 4}, "notes_on_the_results": {"notes": ["Through its 4 O, Li shares edges with 3 Li and 1 Ir, and corners with 6 Li (Li–O–Li 93 to 136°) and 2 Ir. Through its 6 O, Ir shares edges with 6 Li, and corners with 12 Li. That count leaves out Rb.", "The relaxed crystal is itself among the listed phases, one built by analogy with a form of KLi₆IrO₆.", "The pattern of the opposed spins is in doubt, since the order that was lowest in rougher runs seems to lack a change of structure by which the ground state gained.", "A distortion to a lower symmetry strains the crystal by up to 1.2% and shifts atoms by up to 0.03 Å, which is averaged out in the structure that is given. Before that averaging, Ir has 6 O (2 at 1.95 and 4 at 2.03 Å).", "Spin–orbit coupling changes the gap by at most a third, and on average narrows the direct gaps by under a third of the least one, so the bands are taken not to be inverted by it.", "Without a U, the gap in r²SCAN of a compound with moments on an open d shell can be several times too narrow.", "By the formula's charges, its Ir has four 5d electrons, and in an octahedron spin–orbit coupling usually leaves such an ion with no moment (J = 0). So the real crystal may well have no moments on Ir, and no order of them. In our tests K₂OsBr₆ and Ba₂YIrO₆ kept their moments even with the coupling, though both are really non-magnetic (Warzanowski et al., doi:10.1103/PhysRevB.108.125120, 2023; and Hammerath et al., arXiv:1707.06027, 2017)."]}, "run_times": {"relaxation_and_ground_state": ["Our DFT code, r²SCAN single point, 7 runs (14 atoms): from 11 s (80 k-points, spin-polarised) to 37 s (144 k-points, spin-polarised, light settings) on 4 vCPUs (Intel Xeon), summing to 2.8 min.", "Our DFT code, r²SCAN single point, 17 runs (spin-polarised): from 4 s (14 atoms, 448 k-points, light settings) to 40 s (28 atoms, 216 k-points) on 16 vCPUs, summing to 4.8 min.", "Our DFT code, r²SCAN relaxation, 5 runs (spin-polarised): from 12 s (14 atoms, 270 k-points, 2 steps) to 48 s (28 atoms, 144 k-points, 6 steps) on 16 vCPUs (Intel Xeon), summing to 2.6 min.", "Our DFT code, r²SCAN single point (28 atoms, 175 k-points, spin-polarised, light settings): 13 s on 16 vCPUs (AMD EPYC).", "Our DFT code, r²SCAN single point with band energies, 3 runs (28 atoms, spin-polarised): from 14 s (40 k-points, bands at 11 k-points) to 40 s (144 k-points, bands at 160 k-points) on 16 vCPUs (Intel Xeon), summing to 71 s.", "Our DFT code, r²SCAN+SOC single point with band energies, 2 runs (28 atoms, 40 k-points): 43 s (bands at 11 k-points) and 62 s (with a search for the band edges over many further k-points) on 16 vCPUs (Intel Xeon).", "Together these used 3.0 vCPU-hours."]}}